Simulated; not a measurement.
{"property": "formation energy and charge levels of a defect in a 2D semiconductor or insulator", "host": "monolayer GaSe (GaSe type)", "formula": "GaSe", "defect": "Bi on a site of Se", "symbol": "Bi_Se", "series": ["Atoms on a site of Se, in monolayer GaSe, with what is put in changing", "Monolayers with Bi on the site of an anion, with the host changing"], "method": "Plane-wave PAW DFT in our DFT code, on a free-standing monolayer that repeats only in its plane, with no symmetry and no vibrations. r²SCAN+rVV10 made 76 rough relaxations in a cell of 48 sites at one k-point, from different sites, remade bonds, random moves and net spins, and from the lowest neutral shapes among 120 relaxations in a learned potential. The search had no starts from the learned potential PET-MAD. In 3,051 other cases its starts gave a neutral form over 0.1 eV (4% of a typical gap) below the other first starts' in 1.0%, and such a form of another defect in 2.4%. That test covered only neutral states. r²SCAN+rVV10 relaxed the lowest few at each charge in the main cell of 144 sites at Γ, and HSE06, which has no dispersion here, relaxed the lowest few of those, and each charge's shape at the next. r²SCAN+rVV10 also tried HSE06's lowest. rev-vdW-DF2 relaxed only r²SCAN+rVV10's lowest, or failing that HSE06's. Each of these three functionals has its own lattice, which is held. Forces were brought under 0.025 eV/Å. The charges from −2 to +2 were tried. The screened hybrid is a single point on HSE06's structure. It is r²SCAN with a share of exact exchange that follows the sheet's calculated screening, from 13% at short range to 100% at long range. Spin–orbit coupling is only in the values that name it, which are single points with any moment along the normal. Each listed charge's lowest state in the main cell was tested by our DFT code's search for lower electronic states. A charged cell is corrected to a lone defect by our own form of the dielectric-slab correction (after Komsa and others, Phys. Rev. X 4, 031044), with r²SCAN+rVV10's static polarisabilities and the far atoms' potentials. VASP 6.6.1 repeated r²SCAN+rVV10's structures as single points.", "lab_check_and_known_error": "This kind missed its lab check for levels, sites and ionisation energies, and passed it for the type of doping. The levels were measured by tunnelling in Mo and W dichalcogenides on substrates, while these sheets are free, and are themselves uncertain by 0.1 to 0.35 eV. With spin–orbit shifts added, HSE06's one-electron levels missed 21 measured depths by 0.30 eV on average (14% of the gap, against a mark of 10%), mostly by being shallower, and ordered 87% of clearly different pairs rightly. Its charge transition levels missed 12 by 0.29 eV (15%), the screened hybrid's by 0.27 (14%), and both ordered only 55% rightly. HSE06 had the measured type of doping in 24 of 26 cases, and the site, shape or spin in 10 of 14, some of them measured on thicker crystals, and two hosts' ionisation energies missed by 3% on average. Before doubtful measurements were set aside those were 25 of 29, 10 of 15 and, for three hosts, 6%. No formation energy was checked against a measurement. In r²SCAN+rVV10, and mostly in Mo and W dichalcogenides, a cell about twice as large moved formation energies and levels by 0.02 eV on average (under 1% of the mean energy or gap), though a shallow carrier's can move by 0.2. In that functional VASP repeated 49 formation energies to 0.02 eV on average (0.7% of their mean size), and 99 levels to under 0.01 eV (0.3% of the gap). In 59 cases from across this kind, a search with three times the starts found an HSE06 state that was over 0.1 eV lower (4% of a typical gap) at 10 of 195 charges, by up to 0.85 eV, though at none in a Mo or W dichalcogenide.", "definitions": "A defect counts as named while its guests stay near their sites and no other atom leaves its own by most of a bond. Other defects of the same atoms, such as swaps, weren't searched in full. Charge transition levels are thermodynamic, between the lowest shapes and spins found at each charge, and include the weakly screened energy of charging a sheet in vacuum. Of the band gaps, only the screened hybrid's and G₀W₀'s have that energy too, so a level just beyond another method's edge (a negative depth) can be inside a free sheet's gap. The screened hybrid's depths can be a few tenths of an eV too large, as its gap is mostly wider than G₀W₀'s and lacks spin–orbit coupling. A substrate or a dielectric would narrow the gap, and make donors and acceptors shallower. A carrier spreads over the cell if its mean weight on the outer half of the atoms is over 60% of that on all. A charge that is only such a carrier isn't counted, and a method that doesn't hold a charge has no value for its levels. A defect that is positive at mid-gap acts as a donor, and one that is negative as an acceptor, while a neutral one may still be a deep trap. There two charges are given where a level lies within 0.1 eV, and a neutral defect's spread carrier counts as given up. The screening length is 2π times the in-plane polarisability. One-electron levels are Kohn–Sham eigenvalues above that method's valence band, aligned by the far atoms with no charge correction. They're among the ten bands on either side of the last filled one, less those that spread over the cell. Without spin or spin–orbit coupling each holds two electrons. HSE06's solid reservoirs have r²SCAN+rVV10's cells, which are scaled to its own minimum unless they hold layers, chains or molecules. In a limit that is rich in one of the host's elements, the monolayer sets the other's, and no further compound is considered. A method in which the monolayer is unstable against its elements has no such limits. Heights count from the bent sheet, and nearest atoms are in Å from the defect's middle, with z along the normal. Moments are Hirshfeld's. A small v is a vacancy.", "notes": ["Bi_Se(+1) is counted, in r²SCAN+rVV10 and the runs that start from it, with a net spin of 2 μB (but nearer 0 with spin–orbit coupling, where it's free) and another shape. There: One Bi lies 0.66 Å outwards from a site of Se, with 3 Ga at 2.87 Å.", "Bi_Se(+1) ended with other moments in r²SCAN+rVV10 with spin–orbit coupling than it started with.", "In r²SCAN+rVV10 the level to the charge +2 lies well inside the valence band, and isn't listed.", "At the charge -2, r²SCAN+rVV10 didn't hold a further electron at the defect.", "In HSE06 the charge +1 is stable over less than 0.15 eV, which is within the method's error."], "host_values": {"lattice_constants_Å": {"HSE06": [3.776], "r²SCAN+rVV10": [3.751], "rev-vdW-DF2": [3.793]}, "bonds_in_HSE06_Å": {"Ga–Ga": [2.46], "Ga–Se": [2.47]}, "band_gap_eV": {"HSE06": 2.85, "screened hybrid": 3.74, "r²SCAN+rVV10": 2.59, "rev-vdW-DF2": 1.86, "r²SCAN+rVV10 with spin–orbit coupling": 2.57, "G₀W₀ from r²SCAN, on HSE06's structure": 3.68}, "valence_band_from_the_vacuum_eV": {"HSE06": -6.31, "screened hybrid": -6.79, "r²SCAN+rVV10": -6.08, "rev-vdW-DF2": -6.02, "r²SCAN+rVV10 with spin–orbit coupling": -6.06}, "static_screening_length_in_r²SCAN+rVV10_Å": 37.5, "carriers_trapped_by_the_perfect_sheet": {"about": "In the same cells and methods, the sheet with no defect was searched for a pair of holes or of electrons that traps itself, from joined atoms and broken bonds, and in HSE06 for a single carrier, from a few distortions. A positive depth means that they are lower trapped than in the band, and a negative one that the state is metastable. No barrier to trapping was calculated, and none of this was checked against a measurement.", "states": [{"carriers": "two electrons", "structure_in_HSE06": "One Ga lies 0.44 Å inwards and 0.91 Å sideways from a site of Ga, with 2 Ga at 2.42 and 2.65 Å and 2 Se at 2.49 Å. From it, that site's other neighbours are 1 Se at 3.48 Å. One Ga lies 0.45 Å inwards and 0.92 Å sideways from a site of Ga, with 2 Ga at 2.42 and 2.65 Å and 2 Se at 2.48 and 2.50 Å. From it, that site's other neighbours are 1 Se at 3.50 Å. Those two sites are 4.51 Å apart.", "transition": "(0/-2)", "below_the_conduction_band_eV": {"HSE06": -0.55, "screened hybrid": -0.11, "r²SCAN+rVV10": -0.57}}, {"carriers": "a hole", "structure_in_HSE06": "No bond is made or broken. The largest moment is 0.08 μB, on Se.", "transition": "(+1/0)", "above_the_valence_band_eV": {"HSE06": -0.27, "screened hybrid": 0.17}}, {"carriers": "two holes", "structure_in_HSE06": "Of the host's atoms, these have drawn apart: Ga–Ga from 2.46 to 4.26 Å.", "transition": "(+2/0)", "above_the_valence_band_eV": {"HSE06": -0.57, "screened hybrid": -0.21, "r²SCAN+rVV10": -0.91}}]}, "formation_energy_eV_per_formula_unit": {"HSE06": -1.42, "r²SCAN+rVV10": -1.26, "rev-vdW-DF2": -1.06}}, "formation_energy_when_neutral_eV": {"from solid Bi (R-3m) and solid Se (P3_121)": {"HSE06": 2.74, "r²SCAN+rVV10": 2.73, "rev-vdW-DF2": 2.42, "r²SCAN+rVV10 in VASP": 2.72}, "on the two limits": "They are lower bounds, since a guest's own compounds with the host's elements may form first, which can raise them by several eV.", "Ga-rich, with Bi from solid Bi (R-3m)": {"HSE06": 1.32, "r²SCAN+rVV10": 1.47, "rev-vdW-DF2": 1.36}, "Se-rich, with Bi from solid Bi (R-3m)": {"HSE06": 2.74, "r²SCAN+rVV10": 2.73, "rev-vdW-DF2": 2.42}}, "charge_with_the_Fermi_level_at_mid_gap": {"HSE06": "-1", "screened hybrid": "-1", "r²SCAN+rVV10": "-1", "rev-vdW-DF2": "-1"}, "charges_stable_within_the_gap": {"HSE06": [1, 0, -1], "screened hybrid": [1, 0, -1]}, "charge_transition_levels": [{"transition": "(+1/0)", "caution": "Some of these results are doubtful; see the notes after them.", "from_the_vacuum_eV": {"HSE06": -6.17, "screened hybrid": -6.42, "r²SCAN+rVV10": -6.14, "rev-vdW-DF2": -6.15, "r²SCAN+rVV10 with spin–orbit coupling": -6.03, "r²SCAN+rVV10 in VASP": -6.14}, "above_the_valence_band_eV": {"HSE06": 0.14, "screened hybrid": 0.38, "r²SCAN+rVV10": -0.06, "rev-vdW-DF2": -0.14, "r²SCAN+rVV10 with spin–orbit coupling": 0.02}, "below_the_conduction_band_eV": {"HSE06": 2.71, "screened hybrid": 3.36, "r²SCAN+rVV10": 2.65, "rev-vdW-DF2": 2.0, "r²SCAN+rVV10 with spin–orbit coupling": 2.55}, "notes_on_the_results": {"caution": ["At the charge +1, r²SCAN+rVV10 has another shape or spin than HSE06, and rev-vdW-DF2 starts from that."]}}, {"transition": "(0/-1)", "from_the_vacuum_eV": {"HSE06": -5.3, "screened hybrid": -5.31, "r²SCAN+rVV10": -5.25, "rev-vdW-DF2": -5.32, "r²SCAN+rVV10 with spin–orbit coupling": -5.1, "r²SCAN+rVV10 in VASP": -5.25}, "above_the_valence_band_eV": {"HSE06": 1.01, "screened hybrid": 1.48, "r²SCAN+rVV10": 0.83, "rev-vdW-DF2": 0.7, "r²SCAN+rVV10 with spin–orbit coupling": 0.96}, "below_the_conduction_band_eV": {"HSE06": 1.83, "screened hybrid": 2.25, "r²SCAN+rVV10": 1.76, "rev-vdW-DF2": 1.16, "r²SCAN+rVV10 with spin–orbit coupling": 1.61}}], "agreement_of_the_methods": "HSE06, r²SCAN+rVV10 and rev-vdW-DF2 agree on the sign of the formation energy from the elements, and span 0.32 eV, or 12% of the largest. HSE06, screened hybrid, r²SCAN+rVV10 and rev-vdW-DF2 agree on its charge at mid-gap. From the vacuum, the 4 functionals' (+1/0) levels span 0.28 eV, or 10% of HSE06's gap. From the vacuum, the 4 functionals' (0/-1) levels span 0.07 eV, or 2% of HSE06's gap.", "states": [{"charge": 1, "method": "HSE06", "net_spin_μB": 0, "structure": "One Bi lies 0.70 Å outwards and 0.35 Å sideways from a site of Se, with 3 Ga at 2.74, 2.87 and 3.06 Å and 1 Se at 2.86 Å. Of the host's atoms, these have drawn apart: Ga–Se from 2.47 to 3.29 Å.", "Bader_charges_e": ["Bi +0.17"], "one_electron_levels_in_the_gap_eV": {"HSE06": ["0.03: filled, 59% on Se, 36% on Ga, 5% on Bi", "1.66: empty, 39% on Ga, 35% on Se, 26% on Bi", "2.51: empty, 62% on Ga, 36% on Se", "2.79: empty, 51% on Ga, 40% on Se, 9% on Bi"], "r²SCAN+rVV10 with spin–orbit coupling": ["0.08: filled", "0.11: filled", "0.43 (×2): empty", "2.49 (×2): empty"]}, "charge_correction_eV": 0.74, "nearest_atoms": ["Bi 0.00 0.00 3.03", "Ga 0.16 -2.39 1.12", "Ga -1.98 0.79 1.30", "Ga 1.99 0.43 1.00", "Se 1.46 2.38 2.42", "Se -1.79 -3.41 2.34", "Se -2.14 3.01 2.36", "Se 1.92 -3.59 2.34"], "next_states_found": [{"higher_by_eV": {"HSE06": 0.04}, "net_spin_μB": 0, "structure": "One Bi lies 0.25 Å inwards from a site of Se, with 3 Ga at 2.63 Å."}, {"higher_by_eV": {"HSE06": 0.1}, "net_spin_μB": 2, "structure": "One Bi lies 0.70 Å outwards from a site of Se, with 3 Ga at 2.91 Å."}]}, {"charge": 0, "method": "HSE06", "net_spin_μB": 1, "structure": "One Bi lies 0.16 Å outwards from a site of Se, with 3 Ga at 2.66 Å.", "largest_moments_μB": ["Bi 0.47", "Ga 0.06", "Ga 0.06", "Ga 0.06"], "Bader_charges_e": ["Bi -0.17"], "one_electron_levels_in_the_gap_eV": {"HSE06": ["0.03 (×2): up, filled, 55% on Se, 37% on Ga, 8% on Bi", "0.22: up, filled, 40% on Se, 37% on Ga, 23% on Bi", "0.12 (×2): down, filled, 46% on Se, 38% on Ga, 16% on Bi", "1.04: down, empty, 39% on Bi, 39% on Ga, 22% on Se"], "r²SCAN+rVV10 with spin–orbit coupling": ["0.25 (×2): filled", "0.32: filled", "0.72: empty"]}, "nearest_atoms": ["Bi 0.00 0.00 2.64", "Ga 0.00 -2.34 1.39", "Ga 2.03 1.17 1.38", "Ga -2.03 1.17 1.39", "Se 1.95 3.38 2.45", "Se 3.91 0.00 2.45", "Se -1.95 -3.38 2.45", "Se 1.96 -3.38 2.45", "Se -3.91 0.00 2.45", "Se -1.95 3.38 2.45"], "next_states_found": [{"higher_by_eV": {"HSE06": 0.04}, "net_spin_μB": 1, "structure": "One Bi lies 0.61 Å outwards and 0.06 Å sideways from a site of Se, with 3 Ga at 2.73 (×2) and 2.89 Å."}]}, {"charge": -1, "method": "HSE06", "net_spin_μB": 0, "structure": "One Bi lies 0.58 Å outwards from a site of Se, with 3 Ga at 2.68 Å.", "Bader_charges_e": ["Bi -0.19"], "one_electron_levels_in_the_gap_eV": {"HSE06": ["0.02 (×2): filled, 63% on Se, 34% on Ga", "0.35 (×2): filled, 37% on Ga, 37% on Se, 26% on Bi", "0.39: filled, 40% on Ga, 38% on Se, 23% on Bi"], "r²SCAN+rVV10 with spin–orbit coupling": ["0.04 (×2): filled", "0.09 (×2): filled", "0.54 (×2): filled", "0.60 (×2): filled"]}, "charge_correction_eV": 0.72, "nearest_atoms": ["Bi 0.00 0.00 3.07", "Ga 0.00 -2.12 1.43", "Ga -1.83 1.06 1.43", "Ga 1.83 1.06 1.43", "Se 1.93 3.35 2.44", "Se 1.94 -3.35 2.44", "Se -1.94 -3.35 2.44", "Se -3.87 0.00 2.44", "Se -1.93 3.35 2.44", "Se 3.87 0.00 2.44"]}], "lowest_neutral_shapes_of_the_search": [{"method": "r²SCAN+rVV10, roughly, in the small cell", "above_the_lowest_eV": 0.0, "net_spin_μB": 1, "structure": "One Bi lies 0.59 Å outwards and 0.05 Å sideways from a site of Se, with 3 Ga at 2.71 (×2) and 2.85 Å."}, {"method": "r²SCAN+rVV10, roughly, in the small cell", "above_the_lowest_eV": 0.05, "net_spin_μB": 1, "structure": "One Bi lies 0.19 Å outwards from a site of Se, with 3 Ga at 2.64 Å."}], "run_times": ["r²SCAN+rVV10 single point in our DFT code (48 atoms): 17 s on 4 vCPUs (AMD EPYC).", "r²SCAN+rVV10 rough relaxations of the search, up to eight in turn, in our DFT code, 19 runs (48 atoms): 46 to 5,471 s each on 4 vCPUs (AMD EPYC 9755).", "relaxations with a learned potential, and not DFT (48 atoms): 5 s on one shared H100.", "r²SCAN+rVV10 single point in our DFT code, 5 runs (144 atoms): 64 to 311 s each on 16 vCPUs (AMD EPYC, AMD EPYC 9755).", "r²SCAN+rVV10 relaxation in our DFT code, 14 runs (144 atoms): 229 to 826 s each on 16 vCPUs (AMD EPYC 9755, Intel Xeon 6975P-C).", "HSE06 single point in our DFT code (144 atoms): 14 s on one H200.", "HSE06 relaxation in our DFT code, 10 runs (144 atoms): 16 to 32 s each on one H100.", "HSE06 search for a lower electronic state in our DFT code, 5 runs (144 atoms): 48 to 63 s each on one H100.", "r²SCAN+rVV10 search for a lower electronic state in our DFT code, 5 runs (144 atoms): 296 to 645 s each on 16 vCPUs (AMD EPYC 9755, Intel Xeon 6975P-C).", "screened hybrid single point in our DFT code (144 atoms): 48 s on one H200.", "screened hybrid single point with a search for a lower electronic state in our DFT code, 3 runs (144 atoms): 75 to 166 s each on one H100.", "rev-vdW-DF2 single point in our DFT code (144 atoms): 47 s on 16 vCPUs (AMD EPYC).", "rev-vdW-DF2 relaxation with a search for a lower electronic state in our DFT code, 3 runs (144 atoms): 174 to 511 s each on 16 vCPUs (AMD EPYC 9755, Intel Xeon 6975P-C).", "r²SCAN+rVV10 spin–orbit single point in our DFT code (144 atoms): 16 s on one H200.", "r²SCAN+rVV10 spin–orbit single point with a search for a lower electronic state in our DFT code, 3 runs (144 atoms): 18 to 207 s each on one H100."]}